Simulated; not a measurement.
{"material": "I4/m Nb₄N₅(001) on Pm-3m Ti₃InN(100)", "family": "joints between two conductors", "design": {"substrate": "Ti3InN", "film": "Nb4N5", "fit": 1}, "method": "One abrupt interface between two stoichiometric slabs in vacuum, at 0 K, with the film strained to the substrate. Each crystal was relaxed beforehand in r²SCAN+rVV10 in VASP. The learned potential PET-MAD ranked its faces and endings, and with D3 chose the arrangement, and but for a ferromagnet set the film's thinning and inner displacements and each slab's far face, which DFT holds as they are. r²SCAN+rVV10 in our DFT code (PAW, 480 eV, dipole correction) relaxed up to 6 Å on each side of the interface, and the same atoms of each slab alone, for up to three pairs of endings. The values are those of the pair with the highest work of separation less what its two cuts cost in the potential.", "check_against_measurements": {"summary": "The works were compared with published values for 30 pairs. The 6 pairs of solid elements, whose values rest on estimated surface energies, were 0.27 J/m² off (root mean square), but the 24 of a metal on a carbide, nitride or boride, mostly measured as liquid drops and then raised by 28% (the median by which the solid metals' calculated surface energies exceed their liquids' measured surface tensions), were 1.3 J/m² too high on average, and their differences hardly beat predicting none (1.15 against 1.26 J/m²). The work functions of 41 faces, nearly all of elements, were 0.31 eV off, and 0.11 eV too low on average. Works between other compounds, and the distance, are unchecked. About a fifth of the library was added after this comparison: most of its magnets, ordered alloys and semimetals, every crystal of over 24 atoms, and those with Pr, Nd or a noble gas.", "properties": {"work of separation": {"bar": "missed, with an error in a change of 1.18 J/m², against a bar of 0.45 and 1.44 for predicting no change", "least_change_taken_as_resolved": "1.45 J/m²"}, "contact potential": {"bar": "missed, with an error in a change of 0.41 eV, against a bar of 0.30 and 0.82 for predicting no change", "least_change_taken_as_resolved": "0.45 eV"}}}, "warnings": ["Nothing tests whether the two crystals would react, or whether this interface could be grown. Other faces, endings or oxygen contents can give very different values."], "substrate": {"formula": "Ti3InN", "space_group": "Pm-3m", "lattice_lengths_A": [4.179, 4.179, 4.179], "face": "(100)", "cells_in_the_ending": 1, "outer_planes_before_relaxing": "Ti₂N, TiIn at 2.1 Å", "bare_work_function_eV": 3.65}, "film": {"formula": "Nb4N5", "space_group": "I4/m", "lattice_lengths_A": [6.866, 6.866, 4.275], "face": "(001)", "cells_in_the_ending": 1, "outer_planes_before_relaxing": "Nb₄N₅, Nb₄N₅ at 2.1 Å", "bare_work_function_eV": 3.02}, "fit": "2 cells of Nb₄N₅(001) on 5 of Ti₃InN(100), with [1-10] along [012], in 87.3 Å² and 183 atoms; the film is strained by −3.8% and −3.8% in the plane and +1.9% along its normal", "values": {"work_of_separation_J_per_m2": 4.19, "shortest_distance_across_A": 2.03, "contact_potential_eV": -0.63}, "standard_errors": {}, "definitions": {"work_of_separation_J_per_m2": "The energy to part the interface into two relaxed slabs, with the film still strained.", "shortest_distance_across_A": "The shortest distance between an atom of the substrate and one of the film.", "contact_potential_eV": "The film's work function less the substrate's, on the bare faces that join."}, "search": ["the learned potential PET-MAD, with D3's dispersion, relaxed 32 placings of 2 pairs of endings, and has a work of separation of 4.60 J/m² for this one", "Ti₃InN ends, before relaxing and in one cell of its face, in Ti₂N, TiIn at 2.1 Å", "Nb₄N₅ ends, before relaxing and in one cell of its face, in Nb₄N₅, Nb₄N₅ at 2.1 Å"], "other_endings": [], "bonding": "shortest distance across 2.03 Å (N–Ti, the film's atom first); contacts within 1.17 times their covalent radii and 0.7 Å of both atoms' shortest: N–Ti 11.5 per nm² at 2.03–2.10 Å, Nb–N 4.6 per nm² at 2.14 Å", "structure": {"cell_A": [[4.179, 8.357, 0.0], [-8.357, 4.179, 0.0], [0.0, 0.0, 38.4]], "symbols": "Ti In Ti Ti N Ti In Ti Ti N Ti In Ti Ti N Ti In Ti Ti N Ti In Ti Ti N Ti In Ti Ti N Ti In Ti Ti N Ti In Ti Ti N Ti In Ti Ti N Ti In Ti Ti N Ti In Ti Ti N Ti In Ti Ti N Ti In Ti Ti N Ti In Ti Ti N Ti In Ti Ti N Nb Nb Nb Nb N N N N N Nb Nb Nb Nb N N N N N Nb Nb Nb Nb N N N N N Nb Nb Nb Nb N N N N N Nb Nb Nb Nb N N N N N Nb Nb Nb Nb N N N N N Nb Nb Nb Nb N N N N N Nb Nb Nb Nb N N N N N Nb Nb Nb Nb N N N N N Nb Nb Nb Nb N N N N N Nb Nb Nb Nb N N N N N Nb Nb Nb Nb N N N N N", "substrate_atoms": 75, "positions_from_the_learned_potential_A": [[-2.09, 6.27, 7.48], [-4.18, 4.18, 7.29], [-4.18, 6.27, 9.41], [-2.09, 4.18, 9.42], [-2.09, 6.27, 9.54], [-2.09, 6.27, 11.57], [-4.18, 4.18, 11.56], [-4.18, 6.27, 13.64], [-2.08, 4.18, 13.65], [-2.1, 6.26, 13.64], [-2.08, 6.28, 15.7], [-4.18, 4.18, 15.75], [-4.17, 6.27, 17.86], [-2.09, 4.19, 17.94], [-2.07, 6.29, 17.74], [-2.09, 10.45, 7.48], [-4.18, 8.35, 7.29], [-4.18, 10.45, 9.41], [-2.09, 8.36, 9.42], [-2.09, 10.45, 9.54], [-2.09, 10.45, 11.57], [-4.18, 8.36, 11.56], [-4.19, 10.44, 13.63], [-2.08, 8.35, 13.63], [-2.09, 10.45, 13.61], [-2.08, 10.45, 15.64], [-4.17, 8.36, 15.75], [-4.13, 10.43, 17.96], [-2.06, 8.41, 17.96], [-2.08, 10.45, 17.67], [-6.27, 6.27, 7.48], [-4.18, 12.53, 7.29], [-0.0, 2.09, 9.41], [-6.27, 4.18, 9.42], [-6.27, 6.27, 9.54], [-6.26, 6.27, 11.57], [0.0, 0.0, 11.56], [0.0, 2.1, 13.65], [-6.27, 4.19, 13.63], [-6.27, 6.28, 13.64], [-6.27, 6.26, 15.7], [-8.35, 4.18, 15.75], [0.0, 2.09, 17.94], [-6.28, 4.14, 17.96], [-6.28, 6.26, 17.74], [2.09, 6.27, 7.48], [-0.0, 4.18, 7.29], [-0.0, 6.27, 9.41], [-6.27, 8.36, 9.42], [2.09, 6.27, 9.54], [2.09, 6.27, 11.57], [0.0, 4.18, 11.56], [-0.01, 6.26, 13.64], [2.09, 4.19, 13.65], [2.08, 6.28, 13.64], [2.1, 6.27, 15.7], [0.0, 4.18, 15.79], [0.01, 6.27, 17.94], [-6.26, 8.36, 17.94], [2.11, 6.26, 17.74], [-2.09, 2.09, 7.48], [-0.0, 8.35, 7.29], [-0.0, 10.45, 9.41], [2.09, 8.36, 9.42], [-2.09, 2.09, 9.54], [-2.09, 2.09, 11.57], [0.0, 8.36, 11.56], [-4.18, 2.09, 13.63], [2.09, 8.36, 13.64], [-2.09, 2.09, 13.64], [-2.09, 2.1, 15.7], [0.0, 8.36, 15.75], [-4.22, 2.11, 17.96], [2.09, 8.37, 17.86], [-2.1, 2.11, 17.74], [0.09, 6.3, 30.65], [-0.07, 2.07, 30.65], [-2.1, 4.27, 30.65], [-6.23, 8.28, 30.65], [0.01, 4.19, 31.11], [-6.29, 6.24, 30.84], [-2.05, 6.31, 30.84], [2.14, 6.24, 30.84], [-2.12, 2.13, 30.84], [-2.06, 2.03, 28.62], [2.08, 6.34, 28.63], [-6.19, 6.3, 28.62], [-2.15, 6.26, 28.62], [-4.17, 6.28, 28.59], [-2.01, 4.16, 28.65], [2.02, 4.21, 28.65], [0.04, 2.18, 28.65], [-0.02, 6.2, 28.65], [0.06, 6.22, 26.47], [-0.04, 2.16, 26.47], [-2.02, 4.24, 26.46], [2.04, 4.14, 26.46], [0.01, 4.19, 26.46], [-6.24, 6.23, 26.44], [-2.1, 6.32, 26.44], [2.15, 6.3, 26.45], [-2.13, 2.08, 26.44], [-2.03, 2.03, 24.28], [2.05, 6.34, 24.28], [-6.19, 6.32, 24.28], [-2.14, 6.23, 24.28], [-4.17, 6.28, 24.29], [-2.04, 4.14, 24.31], [2.06, 4.24, 24.31], [0.06, 2.14, 24.31], [-0.04, 6.24, 24.31], [0.06, 6.22, 22.16], [-0.05, 2.15, 22.16], [-2.02, 4.25, 22.16], [2.05, 4.13, 22.16], [0.01, 4.19, 22.16], [-6.25, 6.23, 22.1], [-2.09, 6.32, 22.1], [2.14, 6.29, 22.1], [-2.13, 2.09, 22.1], [-2.03, 2.08, 19.89], [2.05, 6.29, 19.89], [-6.25, 6.32, 19.89], [-2.09, 6.23, 19.89], [-4.17, 6.28, 19.95], [-2.05, 4.16, 19.95], [2.06, 4.21, 19.95], [0.03, 2.14, 19.95], [-0.02, 6.24, 19.95], [-6.18, 4.21, 30.65], [-2.16, 8.34, 30.65], [-4.19, 10.54, 30.65], [0.03, 10.37, 30.65], [-2.08, 10.46, 31.11], [-0.02, 8.33, 30.84], [-8.32, 4.22, 30.84], [-4.13, 4.16, 30.84], [-4.21, 8.4, 30.84], [-4.15, 8.3, 28.62], [-4.19, 4.26, 28.63], [0.08, 8.39, 28.62], [4.12, 8.35, 28.62], [2.1, 8.37, 28.59], [-4.1, 10.43, 28.65], [-4.24, 2.12, 28.65], [-2.05, 8.44, 28.65], [-6.29, 4.11, 28.65], [-6.21, 4.13, 26.47], [-2.13, 8.42, 26.47], [-4.11, 10.51, 26.46], [-0.05, 10.41, 26.46], [-2.08, 10.45, 26.46], [0.03, 8.32, 26.44], [-0.01, 0.06, 26.44], [-4.12, 4.21, 26.45], [-4.22, 8.35, 26.44], [-4.13, 8.3, 24.31], [-4.21, 4.25, 24.31], [0.08, 8.41, 24.31], [4.12, 8.33, 24.3], [2.1, 8.37, 24.29], [-4.15, 10.41, 24.3], [-4.19, 2.14, 24.3], [-2.04, 8.39, 24.31], [-6.3, 4.17, 24.3], [-6.22, 4.13, 22.12], [-2.13, 8.42, 22.11], [-4.11, 10.5, 22.12], [-0.05, 10.41, 22.12], [-2.08, 10.46, 22.15], [0.04, 8.32, 22.16], [-0.03, 0.05, 22.16], [-4.13, 4.22, 22.16], [-4.21, 8.34, 22.16], [-4.13, 8.36, 20.02], [-4.22, 4.19, 20.02], [0.01, 8.41, 20.03], [-4.17, 12.5, 20.02], [2.1, 8.36, 19.95], [-4.14, 10.43, 19.96], [-4.21, 2.12, 19.96], [-2.06, 8.4, 19.96], [-6.28, 4.15, 19.96]], "relaxed_positions_A": [[-2.09, 6.27, 7.48], [-4.18, 4.18, 7.29], [-4.18, 6.27, 9.41], [-2.09, 4.18, 9.42], [-2.09, 6.27, 9.54], [-2.09, 6.27, 11.57], [-4.18, 4.18, 11.56], [-4.17, 6.27, 13.65], [-2.08, 4.18, 13.67], [-2.08, 6.26, 13.66], [-2.1, 6.3, 15.76], [-4.17, 4.18, 15.77], [-4.17, 6.27, 17.91], [-2.12, 4.19, 17.98], [-2.06, 6.29, 17.8], [-2.09, 10.45, 7.48], [-4.18, 8.35, 7.29], [-4.18, 10.45, 9.41], [-2.09, 8.36, 9.42], [-2.09, 10.45, 9.54], [-2.09, 10.45, 11.57], [-4.18, 8.36, 11.56], [-4.19, 10.45, 13.64], [-2.09, 8.35, 13.64], [-2.08, 10.45, 13.62], [-2.08, 10.45, 15.66], [-4.18, 8.36, 15.77], [-4.12, 10.44, 18.0], [-2.07, 8.41, 18.0], [-2.08, 10.45, 17.65], [-6.27, 6.27, 7.48], [-4.18, 12.53, 7.29], [-0.0, 2.09, 9.41], [-6.27, 4.18, 9.42], [-6.27, 6.27, 9.54], [-6.26, 6.27, 11.57], [0.0, 0.0, 11.56], [0.01, 2.1, 13.67], [-6.26, 4.2, 13.64], [-6.27, 6.28, 13.66], [-6.24, 6.25, 15.76], [-8.35, 4.19, 15.77], [-0.0, 2.06, 17.98], [-6.28, 4.13, 18.0], [-6.29, 6.26, 17.8], [2.09, 6.27, 7.48], [-0.0, 4.18, 7.29], [-0.0, 6.27, 9.41], [-6.27, 8.36, 9.42], [2.09, 6.27, 9.54], [2.09, 6.27, 11.57], [0.0, 4.18, 11.56], [0.0, 6.26, 13.68], [2.08, 4.18, 13.67], [2.08, 6.27, 13.66], [2.12, 6.29, 15.76], [0.0, 4.18, 15.85], [0.01, 6.31, 17.98], [-6.22, 8.36, 17.98], [2.11, 6.25, 17.8], [-2.09, 2.09, 7.48], [-0.0, 8.35, 7.29], [-0.0, 10.45, 9.41], [2.09, 8.36, 9.42], [-2.09, 2.09, 9.54], [-2.09, 2.09, 11.57], [0.0, 8.36, 11.56], [-4.16, 2.09, 13.64], [2.09, 8.36, 13.65], [-2.07, 2.1, 13.66], [-2.11, 2.08, 15.76], [0.01, 8.36, 15.77], [-4.23, 2.11, 18.0], [2.09, 8.36, 17.91], [-2.1, 2.12, 17.8], [0.09, 6.3, 30.74], [-0.08, 2.07, 30.75], [-2.11, 4.27, 30.75], [-6.24, 8.28, 30.75], [0.01, 4.18, 31.2], [-6.3, 6.23, 30.94], [-2.05, 6.31, 30.94], [2.14, 6.24, 30.94], [-2.12, 2.13, 30.94], [-2.07, 2.02, 28.72], [2.07, 6.34, 28.72], [-6.19, 6.29, 28.72], [-2.15, 6.26, 28.72], [-4.17, 6.27, 28.68], [-2.01, 4.16, 28.75], [2.02, 4.21, 28.75], [0.03, 2.17, 28.75], [-0.02, 6.2, 28.75], [0.06, 6.21, 26.56], [-0.05, 2.15, 26.57], [-2.02, 4.24, 26.56], [2.04, 4.13, 26.56], [0.01, 4.18, 26.55], [-6.24, 6.23, 26.54], [-2.11, 6.32, 26.54], [2.14, 6.3, 26.54], [-2.13, 2.07, 26.54], [-2.02, 2.04, 24.34], [2.03, 6.33, 24.34], [-6.2, 6.34, 24.34], [-2.14, 6.21, 24.34], [-4.17, 6.27, 24.38], [-2.05, 4.13, 24.43], [2.06, 4.24, 24.43], [0.06, 2.13, 24.43], [-0.05, 6.24, 24.43], [0.07, 6.21, 22.27], [-0.06, 2.16, 22.27], [-2.02, 4.25, 22.27], [2.03, 4.12, 22.27], [0.01, 4.18, 22.23], [-6.26, 6.21, 22.17], [-2.09, 6.34, 22.17], [2.16, 6.28, 22.17], [-2.15, 2.09, 22.17], [-2.02, 2.09, 19.95], [2.03, 6.28, 19.94], [-6.26, 6.34, 19.94], [-2.09, 6.21, 19.94], [-4.17, 6.27, 20.01], [-2.06, 4.15, 20.04], [2.07, 4.22, 20.04], [0.04, 2.12, 20.04], [-0.03, 6.25, 20.04], [-6.18, 4.21, 30.74], [-2.17, 8.34, 30.75], [-4.2, 10.53, 30.75], [0.03, 10.37, 30.75], [-2.08, 10.45, 31.2], [-0.03, 8.32, 30.94], [-8.32, 4.22, 30.94], [-4.13, 4.15, 30.94], [-4.21, 8.39, 30.94], [-4.15, 8.29, 28.72], [-4.19, 4.25, 28.72], [0.07, 8.38, 28.72], [4.12, 8.35, 28.72], [2.1, 8.36, 28.68], [-4.1, 10.42, 28.75], [-4.25, 2.12, 28.75], [-2.06, 8.44, 28.75], [-6.29, 4.11, 28.75], [-6.21, 4.12, 26.56], [-2.14, 8.42, 26.57], [-4.11, 10.5, 26.56], [-0.05, 10.4, 26.56], [-2.08, 10.45, 26.55], [0.03, 8.32, 26.54], [-0.02, 0.05, 26.54], [-4.13, 4.21, 26.54], [-4.22, 8.34, 26.54], [-4.12, 8.29, 24.35], [-4.23, 4.25, 24.35], [0.07, 8.42, 24.35], [4.12, 8.31, 24.35], [2.09, 8.36, 24.38], [-4.15, 10.41, 24.41], [-4.2, 2.14, 24.41], [-2.04, 8.39, 24.41], [-6.31, 4.16, 24.41], [-6.22, 4.13, 22.22], [-2.13, 8.42, 22.22], [-4.12, 10.5, 22.22], [-0.05, 10.41, 22.22], [-2.08, 10.45, 22.2], [0.04, 8.31, 22.22], [-0.03, 0.06, 22.22], [-4.12, 4.22, 22.22], [-4.23, 8.33, 22.22], [-4.12, 8.36, 20.09], [-4.23, 4.19, 20.09], [0.01, 8.42, 20.09], [-4.18, 12.49, 20.09], [2.09, 8.36, 20.01], [-4.15, 10.43, 20.03], [-4.2, 2.12, 20.03], [-2.06, 8.39, 20.03], [-6.28, 4.16, 20.03]], "largest_force_eV_per_A": 0.047}, "run_times": ["structure search with the learned potential PET-MAD and D3 (183 atoms): 411 s on 16 vCPUs (AMD EPYC).", "r²SCAN+rVV10 relaxation of a slab in our DFT code, 3 runs (75 to 183 atoms): 43 to 589 s each on 16 vCPUs (AMD EPYC, Intel Xeon).", "r²SCAN+rVV10 single point of a slab in our DFT code (183 atoms): 171 s on 60 vCPUs (AMD EPYC).", "r²SCAN+rVV10 single point of a slab in our DFT code, 2 runs (75 to 108 atoms): 87 to 94 s each on 16 vCPUs (AMD EPYC)."]}